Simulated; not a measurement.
{"formula": "Rb2CaCeO4", "space_group": "P2/m", "property": "band gap under pressure", "method": {"name": "r²SCAN, from cells of slightly less and more volume with the shape and atoms relaxed, at 0 K", "program": "dft", "known_error": "In our tests of r²SCAN on nine mostly stiff crystals without moments, the gap's dE/d ln V was on average 1.0 eV from the measured one and its dE/dP 7 meV per GPa, though a soft crystal's error per GPa can be many times that."}, "notes": ["The remaining notes are on the crystal's structure and ground state.", "The gap in r²SCAN is typically 20 to 30% too narrow, by our tests."], "caution": "Some of these results are doubtful; see the notes after them.", "structure": {"cell": {"a": 6.07, "b": 3.595, "c": 6.788, "beta": 107.36}, "sites": [["Rb", "1a", 0, 0, 0], ["Rb", "1e", 0.5, 0.5, 0], ["Ca", "1f", 0, 0.5, 0.5], ["Ce", "1g", 0.5, 0, 0.5], ["O", "2m", 0.2483, 0, 0.6757], ["O", "2n", 0.285, 0.5, 0.3197]], "relaxed_in": "r²SCAN", "starting_structure": "a calculated one from the Alexandria database"}, "values": {"gap_slope_with_pressure_meV_per_GPa": 9.1, "gap_slope_with_log_volume_eV": -0.68, "least_direct_gap_slope_with_log_volume_eV": -0.76, "hydrostatic_bulk_modulus_GPa": 74.9}, "ground_state": {"method": "r²SCAN", "program": "dft", "energy_above_hull_meV_per_atom": 0, "band_gap_eV": 2.39, "magnetic_order": "none"}, "notes_on_the_results": {"notes": ["With 2% less and more volume (steps of 0.02 in ln V), and the shape and atoms relaxed, the pressure changes by +1.57 and −1.43 GPa, which is a bulk modulus of 74.9 GPa. Each 1% of volume changes a by 0.32%, b by 0.28% and c by 0.39%, and the angles too.", "The r²SCAN gap changes by +13 meV when squeezed and by −14 meV when stretched, so dE/d ln V is −0.68 eV and dE/dP is 9.1 meV per GPa.", "The least direct gap changes by +15 meV when squeezed and by −15 meV when stretched, so its dE/d ln V is −0.76 eV and its dE/dP is 10.1 meV per GPa.", "A slope of under 1 eV in the volume is within the method's error, so even its sign is unsure."]}, "run_times": {"this_property": ["r²SCAN relaxation in a fixed cell, 7 runs (8 atoms, 270 k-points): from 7 s (3 steps) to 29 s (4 steps) on 16 vCPUs, summing to 1.7 min.", "r²SCAN single point with band energies, 3 runs (8 atoms, 72 k-points, bands at 78 k-points): 17 to 18 s each on 4 vCPUs (Intel Xeon), summing to 52 s.", "Together these used 30 vCPU-minutes."]}}